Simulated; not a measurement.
{"step": "Si3H8* → SiH3SiHSiH3* + H*", "covered_by": "PF3*, 3 in the cell, or 2.9 a nm²", "face": "δ-Ni₂Si(100)", "about": "Part of a network of reactions for the thermal atomic layer deposition of Ni2Si on itself. The slab was cut from the crystal at rev-vdW-DF2's lattice (a = 5.016, b = 3.715, c = 7.040 Å), and is 6.9 Å thick, with its lowest 44% of atoms held and Ni outermost. In rev-vdW-DF2 it had the lowest surface energy, by only 1 to 3%, of 57 endings of 9 low-index faces that aren't polar, each in its smallest cell, at chemical potentials midway between those of the film's equilibria with its two neighbouring solids. In rev-vdW-DF2's tests of this slab with Cl, CO and an adatom, a finer k-mesh than the energies' moved an energy of adsorption by up to 0.007 eV (0.5%), a wider cell (where the site was the same) by 0.009 eV (0.7%), and more held layers by 0.07 eV (5.0%), where the percentages are of those energies' mean size. The film is taken to be this form of the crystal, though it may grow in another, or be amorphous.", "method": "Plane-wave PAW DFT in our DFT code. rev-vdW-DF2 made the structures and vibrations, from starts that learned potentials proposed, and r²SCAN+rVV10, optB88-vdW and RPBE are single points on those structures. optB88-vdW is close kin to rev-vdW-DF2, so their agreement shows little. RPBE has no dispersion, so it binds large fragments too weakly, to the slab and to each other. A star marks what is adsorbed. Energies are electronic, with no zero-point energy unless they say so. PET-MAD ran with D3 dispersion. The slab is Ni48Si24, with its lowest 32 atoms held, in a cell of 1.05 nm² by 25 Å, with a dipole correction. Its k-mesh is 2×2 shifted for structures and 3×3 for energies, which are extrapolated from a Gaussian smearing of 0.2 eV. Each energy had a search for lower electronic states. rev-vdW-DF2's also tested for a magnet, and the other methods have spin only where it found one. In a bond or a structure the slab's atoms are marked (s) and the layer's (l), and z is from the slab's highest atom under the layer alone. Atoms count as bonded within 1.22 times the sum of their covalent radii plus 0.1 Å, and hollows of different stacking aren't told apart. Wavenumbers are with the slab held still, so by the reduced mass the stretch of a bond to one of its atoms is too low, by up to about half where that atom is much the lighter. The layer is held still too, so the stretch of a heavy atom's bond to one of its light atoms can be several times too low. The layer's copies are spectators, and whatever the equation names is added to them. Every structure has that same count, which stay whole on the slab but are arranged anew, and its energy is taken against the layer alone, as its own search arranged it, which needn't be the lowest way. What is added can squeeze the spectators into the rest of a small cell, which can cost more than on a wide face at this coverage. Only a metal atom that is added, bare or in a complex, may bond to spectators, and not if one of its ligands is their like. Any other bond to one counts as another species, and so as another step. Whether such a layer would form, or last at a process's temperature, isn't tested here. Each reactant and product is at its lowest found, in a cell of its own with the whole layer. But Si3H8* was sought by landing the free molecule, so a lower form may lie behind a barrier. A path may pass through such a form, and the values still count from the given one.", "the_layer_alone_in_rev-vdW-DF2": {"copies_by_their_bonds": {"P to 1 Ni": 3}}, "search": "The learned potential PET-MAD began 18 scans and 40 guesses with the bonds half made, tried tops in 32 further arrangements of the spectators, and refined the lowest. DFT tried 3 of its lowest paths, and a lower one may exist. Moves between sites, of the spectators too, are taken to be faster than the step.", "known_errors": ["Against 15 barriers of small molecules on Ru, Rh, Ir and NiAl, derived from measurements (three are those of functionals that match molecular beams, one of them RPBE), the mean absolute error was 0.41 eV (46% of the mean size) in rev-vdW-DF2, 0.50 (55%) in r²SCAN+rVV10, 0.35 (39%) in optB88-vdW and 0.16 (18%) in RPBE. On average rev-vdW-DF2 put the 7 from the gas 0.56 eV (77%) too low, the 5 splittings on the surface 0.29 eV (31%) too low and the 3 recombinations 0.28 eV (22%) too high. In rev-vdW-DF2, 29 differences between them of over 0.2 eV (0.87 on average) were 58% off, and 86% had the right sign. So rev-vdW-DF2 missed our pass mark (0.2 eV and 25%, with differences under 50% off and 85% right in sign). RPBE met it. Trends between faces are barely tested. No measured case had a halogen, a precursor or a large ligand, or was on Mo or a silicide.", "That check is of clean faces. Among spectators only two values were checked, water's binding among O on Ru and CO's barrier to burning among O on Rh (with 0.44 of a layer, against the measured 0.5), and the mean absolute error was 0.18 eV (20% of the mean size) in rev-vdW-DF2, 0.33 (37%) in r²SCAN+rVV10, 0.18 (21%) in optB88-vdW and 0.27 (30%) in RPBE. These are too few for a pass.", "A lower arrangement may exist. A fragment that is no step's reactant has seldom had such a start.", "Of 161 random states and tops on covered faces, a search twice as long from another seed found one lower by over 0.1 eV for 29 (18%), by 1.12 eV at most, and only a higher one for 25. It found one for 1 of the 2 that had none.", "In 14 random cases with no spin in the narrower cells, VASP's r²SCAN+rVV10 gave the saddles' heights over their two ends within 0.008 eV of this program's on average (1.0% of their mean size), and 0.04 eV at worst."], "outcome": "The top is a saddle that was converged on DFT's forces, with a negative curvature along its mode. DFT relaxations from its two sides gave the structures before and after it. Those could stop at 0.05 eV/Å, so either may be a shelf and no true minimum.", "top_above_the_reactants_eV": {"covered": {"rev-vdW-DF2": 0.1, "r²SCAN+rVV10": 0.07, "optB88-vdW": 0.13, "RPBE": 0.1, "range": "0.06 eV, of values near zero (0.06 eV without RPBE)"}, "clean": {"rev-vdW-DF2": 0.49, "r²SCAN+rVV10": 0.52, "optB88-vdW": 0.48, "RPBE": 0.29}}, "top_above_the_free_molecule_eV": {"covered": {"rev-vdW-DF2": -2.95, "r²SCAN+rVV10": -3.36, "optB88-vdW": -2.77, "RPBE": -1.1, "range": "2.26 eV, 89% of their mean size (0.59 eV without RPBE)", "signs": "agree"}, "clean": {"rev-vdW-DF2": -3.01, "r²SCAN+rVV10": -3.42, "optB88-vdW": -2.74, "RPBE": -1.93}}, "top_above_the_products_eV": {"covered": {"rev-vdW-DF2": 0.49, "r²SCAN+rVV10": 0.61, "optB88-vdW": 0.28, "RPBE": 0.41, "range": "0.33 eV, 74% of their mean size (0.33 eV without RPBE)"}, "clean": {"rev-vdW-DF2": 1.27, "r²SCAN+rVV10": 1.51, "optB88-vdW": 0.95, "RPBE": 0.95}}, "reaction_energy_eV": {"clean": {"rev-vdW-DF2": -0.78, "r²SCAN+rVV10": -0.99, "optB88-vdW": -0.46, "RPBE": -0.66}}, "rise_of_the_top_from_the_clean_face_eV": {"rev-vdW-DF2": 0.05, "r²SCAN+rVV10": 0.07, "optB88-vdW": -0.03, "RPBE": 0.84, "range": "0.87 eV, 352% of their mean size (0.10 eV without RPBE)", "signs": "too near zero to tell"}, "entrance": "PET-MAD pressed the molecule through the layer onto the slab and lifted it off in several ways, and DFT relaxed only the highest point of the lowest one or two, with the height of its centre held and springs that keep its bonds from stretching far, which can raise it. A point whose layer then moved by over 0.8 Å is passed over, so the easiest way in may be lower. It lay 4.0 Å from the slab, and at -0.31 eV against the free molecule in rev-vdW-DF2. So no clear barrier over the gas was seen, but the potential may hide one further in. The layer moved by up to 0.5 Å in that relaxation, so a point further in may lie higher.", "rates": {"about": "By transition-state theory, at kT/h over the highest in free energy of the top and the two sides, with no tunnelling, diffusion or count of equivalent paths. Where two fragments meet, a constant is per site, and is to be multiplied by both coverages. The adsorbate's atoms vibrate harmonically on a rigid slab, with imaginary modes and those under 50 cm⁻¹ raised to that, which understates the entropy of what is loosely bound. They leave out the layer's own vibrations and the entropy of its arrangements.", "°C": [200, 300, 400], "forward": {"rev-vdW-DF2_zero_point_change_to_the_top_eV": -0.05, "rev-vdW-DF2_prefactor_over_the_top_at_300_°C_per_s": "9.3e+12", "log10_rate_constant_per_s": {"rev-vdW-DF2": [12.4, 12.5, 12.7], "r²SCAN+rVV10": [12.7, 12.8, 12.9], "optB88-vdW": [12.0, 12.2, 12.4], "RPBE": [12.3, 12.5, 12.6], "range": [0.7, 0.6, 0.5], "range_without_RPBE": [0.7, 0.6, 0.5]}}, "backward": {"rev-vdW-DF2_zero_point_change_to_the_top_eV": -0.02, "rev-vdW-DF2_prefactor_over_the_top_at_300_°C_per_s": "2.1e+13", "log10_rate_constant_per_s": {"rev-vdW-DF2": [8.2, 9.1, 9.8], "r²SCAN+rVV10": [6.9, 8.1, 8.9], "optB88-vdW": [10.5, 11.0, 11.4], "RPBE": [9.1, 9.9, 10.5], "range": [3.6, 2.9, 2.5], "range_without_RPBE": [3.6, 2.9, 2.5]}}, "from_the_gas": {"about": "Of an ideal gas that is trapped at every collision, and then either leaves or takes this step, on 15 sites a nm². It assumes a free way to where the path begins, which may be a ready hole in the layer, so the real chance may be orders of magnitude lower.", "collisions_per_site_and_s_at_10_Pa": [8400.0, 7600.0, 7000.0], "log10_chance_per_collision_if_the_way_in_is_free": {"rev-vdW-DF2": [0.0, 0.0, 0.0], "r²SCAN+rVV10": [0.0, 0.0, 0.0], "optB88-vdW": [0.0, 0.0, 0.0], "RPBE": [0.0, 0.0, 0.0], "range": [0.0, 0.0, 0.0], "range_without_RPBE": [0.0, 0.0, 0.0]}}}, "in_rev-vdW-DF2": {"apart": {"Si3H8*": "Si to 1 Ni and 1 Si; Si to 2 Ni and 1 Si; H to 1 Ni (×3); Si to 2 Ni", "H*": "H to 2 Ni", "SiH3SiHSiH3*": "Si to 3 Ni; H to 1 Ni (×4); Si to 3 Ni and 3 Si; Si to 2 Ni"}, "along_the_path": {"before": {"eV_against_the_top_on_the_structures_mesh": -0.1, "parting_Si5–H6_Å": 1.71, "bonded": "Si to 1 Ni and 1 Si; Si to 2 Ni and 1 Si; H to 1 Ni (×3); Si to 2 Ni"}, "top": {"eV_against_the_top_on_the_structures_mesh": 0.0, "parting_Si5–H6_Å": 2.2, "bonded": "Si to 1 Ni; Si to 2 Ni and 1 Si; H to 1 Ni (×3); Si to 2 Ni"}, "after": {"eV_against_the_top_on_the_structures_mesh": 0.0, "parting_Si5–H6_Å": 2.4, "bonded": "Si to 1 Ni; Si to 2 Ni and 1 Si; H to 1 Ni and 1 Si; Si to 2 Ni; H to 1 Ni (×2)"}}, "at_the_top": {"bonds_to_the_slab_Å": {"Si1–Ni(s)": [2.31], "Si5–Ni(s)": [2.26, 2.32], "Si5–Si(s)": [2.91], "H6–Ni(s)": [1.54], "Si8–Ni(s)": [2.29, 2.36], "H10–Ni(s)": [1.56], "H11–Ni(s)": [1.56]}, "own_bonds_Å": {"Si1–H2": 1.49, "Si1–H3": 1.52, "Si1–H4": 1.49, "Si1–Si5": 2.68, "Si5–H7": 1.5, "Si5–Si8": 2.35, "Si8–H9": 1.49, "Si8–H10": 1.75, "Si8–H11": 1.73}, "bader_charge_e": 0.33, "bader_charges_e": {"Si1": 1.97, "Si5": 1.03, "Si8": 1.47}, "work_function_eV": {"the_layer_alone": 5.45, "with_it": 5.27}, "wavenumbers_cm-1": "299i 97 139 155 190 200 231 256 266 319 373 427 436 445 454 502 604 612 672 688 861 898 902 982 1011 1651 1662 1679 1973 2130 2144 2148 2204", "to_the_nearest_spectators_Å": ["H4–F(l) 2.32", "Si8–F(l) 3.33", "Si5–F(l) 3.40"], "structure_Å": "Si1 0.00 0.00 2.01; H2 -1.47 -0.14 1.77; H3 0.04 1.10 3.06; H4 0.49 -1.20 2.74; Si5 1.69 2.02 1.55; H6 3.45 3.08 0.75; H7 2.45 1.83 2.82; Si8 -0.01 3.64 1.58; H9 -0.33 4.26 2.89; H10 -1.51 2.74 1.49; H11 0.75 5.08 0.99; Ni(s) 1.13 0.43 0.04; Si(s) 0.69 2.62 -1.12; Ni(s) 2.89 2.27 -0.43; Ni(s) 0.24 4.81 -0.46; Ni(s) -1.48 2.96 -0.05; F(l) 1.80 -3.08 2.37; F(l) -2.33 5.83 2.52; F(l) 4.38 0.22 2.61"}}, "doubts": ["Some of these results are doubtful; see the notes after them."], "notes_on_the_results": {"doubts": ["On PET-MAD 11 of 56 starts of Si3H8* broke up, so it may split where it reaches the slab, as most of those starts put it in a ready hole in the layer. Its state is only the lowest that stayed whole.", "On PET-MAD 71 of 112 starts of Si3H8* on the clean face broke up, so it may split as it lands. Its state is only the lowest that stayed whole.", "SiH3SiHSiH3* on the clean face is 0.74 eV higher in rev-vdW-DF2 in the lowest pose found with no bond past the usual limit.", "In rev-vdW-DF2 1 of 7 starts of SiH3SiHSiH3* on the clean face didn't stay as they were. The lowest of those became 2 SiH3* + SiH*, 0.01 eV above the given state, which may be short-lived."]}, "run_times": ["a search for a fragment's layers with the learned potential PET-MAD (120 atoms): 4,139 s on 16 vCPUs (AMD EPYC).", "anneals by molecular dynamics, and relaxations with a learned potential, and not DFT (84 atoms): 119 s on one shared H100.", "relaxations with a learned potential, and not DFT (84 atoms): 1 s on one shared H100.", "rev-vdW-DF2 relaxation of a slab in our DFT code, 5 runs (84 atoms): 105 to 258 s each on 16 vCPUs (AMD EPYC, Intel Xeon).", "rev-vdW-DF2 single point on a slab in our DFT code, with a search for lower electronic states, 4 runs (84 to 95 atoms): 224 to 655 s each on 16 vCPUs (AMD EPYC, Intel Xeon).", "a search for a fragment's poses with the learned potential PET-MAD (83 atoms): 1,081 s on 16 vCPUs (AMD EPYC).", "a search for a step's saddles with the learned potential PET-MAD, 2 runs (83 to 95 atoms): 1,000 to 1,136 s each on 16 vCPUs (AMD EPYC).", "a search for a fragment's poses among spectators with the learned potential PET-MAD (95 atoms): 1,019 s on 16 vCPUs (AMD EPYC).", "rev-vdW-DF2 search for a saddle and its ends in our DFT code, with the learned potential PET-MAD choosing the steps (95 atoms): 582 s on 16 vCPUs (AMD EPYC).", "r²SCAN+rVV10 single point on a slab in our DFT code, with a search for lower electronic states, 2 runs (84 to 95 atoms): 157 to 349 s each on 16 vCPUs (AMD EPYC, Intel Xeon).", "optB88-vdW single point on a slab in our DFT code, with a search for lower electronic states, 2 runs (84 to 95 atoms): 49 to 151 s each on 16 vCPUs (AMD EPYC, Intel Xeon).", "RPBE single point on a slab in our DFT code, with a search for lower electronic states, 2 runs (84 to 95 atoms): 37 to 38 s each on 16 vCPUs (AMD EPYC).", "rev-vdW-DF2 force constants of an adsorbate by finite differences in our DFT code, 2 runs (95 atoms): 533 to 964 s each on 16 vCPUs (Intel Xeon)."]}